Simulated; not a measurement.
{"formula": "CaPd4Au8", "space_group": "I4/mmm", "property": "orbital make-up of the electronic states", "method": {"name": "r²SCAN, with Löwdin's projections of the states", "program": "our DFT code", "known_error": "In our tests on 61 crystals, our DFT code and VASP agreed within 0.05 eV on a centre and 1 point on a share nine times in ten, but another choice of orbitals often changes a share by 10 to 60% of itself, and typically moves a centre by 0.1 eV, or by 0.3 for an early metal's d and 0.7 for a metal's p."}, "notes": ["Our DFT code projects the states on free atoms' orbitals, made orthogonal by Löwdin's method, and our own script averages over energy, so counts and shares are approximate.", "A shell's centre is the mean energy of the middle 80% of its filled states, over all its element's atoms, and its marks are the means around their 10% and 90% points. Its count includes its share of the bonds, so a formally empty shell has one too.", "Energies are from the Fermi level, and states are counted down to −12 eV. A shell may have gaps between its marks, so its centre is a mean and needn't be a level. Weight in a distant band can pull a mark far out, and the centre too.", "Densities of states are of both spins, and are converged to about 5%, except beside narrow peaks and in dips. Those at the Fermi level are averaged over about 0.1 eV, so beside a steep edge they take in its tail.", "The empty d shell of Ca is projected on for the shares, and not for the counts.", "The d shell of Ca is wide enough to take in part of the neighbours' states, so its weight at the Fermi level can be too high.", "These states are calculated without spin–orbit coupling, which would split Au 5d."], "caution": "Some of these results are doubtful; see the notes after them.", "structure": {"cell": {"a": 9.217, "c": 5.558}, "sites": [["Ca", "2a", 0, 0, 0], ["Pd", "8f", 0.25, 0.25, 0.25], ["Au", "8i", 0.336, 0, 0], ["Au", "8j", 0.2795, 0.5, 0]], "relaxed_in": "r²SCAN", "starting_structure": "a calculated one from the Alexandria database"}, "values": {"filled_shells": {"Pd 4d": {"electrons_per_atom": 9.4, "centre_eV": -2.43, "lower_mark_eV": -5.2, "upper_mark_eV": -0.8}, "Au 5d": {"electrons_per_atom": 9.8, "centre_eV": -4.0, "lower_mark_eV": -5.6, "upper_mark_eV": -1.8}}, "states_at_the_fermi_level_per_eV_per_atom": 0.34, "mean_states_per_eV_per_atom_in_ranges_from_the_fermi_level": {"−1.5 to 0 eV": 0.95, "−0.3 to 0 eV": 0.41, "0 to 0.3 eV": 0.33, "0 to 1.5 eV": 0.28}, "shares_at_the_fermi_level_percent": {"Pd 4d": 32, "Au 5d": 19, "Ca 3d": 3, "the rest": 46}, "states_at_the_fermi_level_per_eV_per_atom_of_its_element": {"Ca 3d": 0.15, "Pd 4d": 0.35, "Au 5d": 0.11}}, "ground_state": {"method": "r²SCAN", "program": "our DFT code", "energy_above_hull_meV_per_atom": 32, "magnetic_order": "none"}, "notes_on_the_results": {"notes": ["Within 1.5 eV of the Fermi level the density of states, per eV and atom and averaged over about 0.1 eV, is highest (2.00) at the lower end of that range. Within 1.5 eV of the Fermi level it is lowest (0.22) at +1.10 eV.", "The rest of the states lies in shells that aren't named, such as most elements' outer s, or in no orbital, as between the atoms. At the Fermi level it is so large that the named shells are a poor description. Most metals' empty p shells aren't projected on, so their neighbours' counts and shares take in part of that weight."]}, "run_times": {"this_property": ["Our DFT code, r²SCAN single point with density of states, 2 runs (13 atoms, 8×8×8 k-mesh, 14×14×14 k-mesh for the density of states): 43 to 59 s each on 16 vCPUs (AMD EPYC).", "Of these, the runs added for the analysis of the shells (methods run: r²SCAN) used 11 vCPU-minutes.", "Of these, the runs added for the analysis of the Fermi level (methods run: r²SCAN) used 16 vCPU-minutes.", "A calculation may also rest on runs that weren't added for it."]}}